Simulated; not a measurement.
{"formula": "MgIn2Te4", "space_group": "I-42m", "property": "band gap", "method": {"name": "HSE06, without phonons or spin–orbit coupling, but for the values that name the coupling", "program": "dft", "known_error": "In our tests on 150 semiconductors to which it gave 1 to 4 eV, HSE06 missed the measured gap by 0.3 eV on average, and was up to about 1 eV too narrow in ionic ones."}, "notes": ["The change that spin–orbit coupling makes to the gap is from HSE06 made self-consistent with it.", "In our tests on 16 gaps under 4 eV, HSE06 with the coupling was 0.2 eV narrower than measured on average, and it can be 1 eV narrower in an ionic crystal."], "values": {"band_gap_eV": 1.52, "gap_type": "direct", "valence_top_at": "Γ", "conduction_bottom_at": "Γ", "least_direct_gap_eV": 1.52, "band_gap_with_spin_orbit_eV": 1.23, "least_direct_gap_with_spin_orbit_eV": 1.23}, "structure": {"cell": {"a": 6.239, "c": 12.61}, "sites": [["Mg", "2a", 0, 0, 0], ["In", "4d", 0, 0.5, 0.25], ["Te", "8i", 0.227, 0.227, 0.3871]], "relaxed_in": "r²SCAN+rVV10", "starting_structure": "a calculated one from the Materials Project"}, "ground_state": {"method": "r²SCAN+rVV10", "program": "dft", "energy_above_hull_meV_per_atom": 0, "band_gap_eV": 1.17, "band_gap_with_spin_orbit_eV": 0.92, "magnetic_order": "none"}, "run_times": {"this_property": ["HSE06 single point with band energies (7 atoms, 75 k-points, bands at 5 k-points): 51 s on 16 vCPUs (AMD EPYC).", "HSE06 single point (7 atoms, 16 k-points): 9 s on 16 vCPUs (AMD EPYC).", "HSE06+SOC single point (7 atoms, 16 k-points): 48 s on 16 vCPUs (AMD EPYC).", "Together these used 29 vCPU-minutes."]}}